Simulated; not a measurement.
{"formula": "NiF3", "space_group": "P2/m", "property": "refractive index and optical absorption", "method": {"name": "r²SCAN+U+rVV10 by independent particles, moved to HSE06's gap, without excitons, local fields, phonons or spin–orbit coupling", "program": "dft", "known_error": "We have no test on magnets, and in our tests on 54 other crystals with direct gaps over 1.2 eV, it missed the refractive index measured below the gap by 3% on average."}, "notes": ["In a magnet one shift for all transitions is crude, and those within an ion's own shell, which colour many such crystals, are missing. Local fields would lower the index and the absorption most for light polarised perpendicular to its layers. In our tests on four layered semiconductors, that index less the one within the layers was 0.2 to 0.6 too high, so a large birefringence may be half the real one, and a small one many times too small or of the wrong sign.", "The onsets share the error of HSE06's gap. In our tests on 44 magnetic insulators of 3d metals, HSE06 missed the measured gap, mostly an edge of absorption, by 0.7 eV on average, and was usually too wide.", "Coordinates of k are in the reciprocal axes of the conventional cell.", "The remaining notes are on the crystal's structure and ground state.", "In our tests on five chlorides and bromides, the gap in r²SCAN with a U was up to 1.5 eV too narrow. We have tested no fluoride, whose gap may be several eV too narrow.", "r²SCAN+U+rVV10 can choose the wrong magnetic order, or give one to a crystal that really has none."], "caution": "The crystal's structure or ground state is in some doubt; see the notes after the results.", "structure": {"cell": {"a": 5.281, "b": 3.059, "c": 6.763, "beta": 104.98}, "sites": [["Ni", "1a", 0, 0, 0], ["Ni", "1e", 0.5, 0.5, 0], ["F", "2m", 0.1318, 0, 0.4983], ["F", "2m", 0.3841, 0, 0.1512], ["F", "2n", 0.1184, 0.5, 0.8528]], "relaxed_in": "r²SCAN+U+rVV10 (U = 2.4 eV on Ni)", "starting_structure": "a calculated one from the Materials Project"}, "values": {"refractive_index_at_long_wavelengths": 1.45, "electronic_permittivity": 2.1, "refractive_index_at_589_nm": 1.46, "refractive_index_at_589_nm_by_polarisation": {"perpendicular to the ab plane": 1.39, "along b": 1.44, "along a": 1.53}, "birefringence_at_long_wavelengths": 0.134, "birefringence_at_589_nm": 0.139, "abbe_number": 74, "onset_of_direct_absorption_at_1_per_μm_eV": 5.32, "onset_above_band_gap_eV": 0.38, "onset_of_direct_absorption_at_10_per_μm_eV": 7.56, "direct_absorption_at_589_nm_per_μm": 0, "efficiency_of_an_ideal_solar_cell_0.5_μm_thick_by_direct_absorption_percent": 0.0}, "ground_state": {"method": "r²SCAN+U+rVV10", "program": "dft", "energy_above_hull_meV_per_atom": 202, "magnetic_order": "ferromagnetic", "kind_of_order_is_decided_in_this_method": false}, "notes_on_the_results": {"notes": ["Every transition is moved up by 1.57 eV, which makes the least direct gap 5.05 eV, as in HSE06. The band gap in HSE06 is 4.95 eV, and without phonons nothing is absorbed between the two.", "The transition across r²SCAN+U+rVV10's least direct gap, at a point near k = (0.39, 0, −0.04), is forbidden or nearly so: its Kane energy 2|p|²/m is under 0.01 eV. No transition at that point up to 3.0 eV higher has a mean Kane energy of 1 eV.", "Some polarisation reaches 1 per μm at 5.29 eV, and each has done so by 6.52 eV. But they don't all reach it at once until 6.78 eV.", "Up to 12 eV, the mean ε₂, smoothed by 0.1 eV, has peaks of 0.36 at 7.2 eV, 0.87 at 8.6 eV, 1.7 at 9.7 eV and 1.4 at 10.3 eV.", "The remaining notes are on the crystal's structure and ground state.", "The crystal's relaxation began in space group P-1 with 8 atoms in the primitive cell, and ended within 0.03 Å of the higher symmetry of space group P2/m.", "The crystal lies 202 meV per atom above another structure of this formula, one from the Materials Project in space group R-3.", "The magnetic order is undecided, since the lowest states are too close to rank with confidence."]}, "run_times": {"this_property": ["HSE06 single point with band energies (8 atoms, 48 k-points, bands at 5 k-points, spin-polarised): 24 s on 16 vCPUs (Intel Xeon).", "r²SCAN+U+rVV10 single point with independent-particle optics (8 atoms, 384 k-points, 75 bands, k·p interpolation between the k-points, spin-polarised): 72 s on 16 vCPUs (Intel Xeon).", "r²SCAN+U+rVV10 single point with independent-particle optics (8 atoms, 384 k-points, 1 k-point for the optics, 24 empty bands, spin-polarised): 90 s on 16 vCPUs (Intel Xeon).", "Together these used 50 vCPU-minutes."]}}